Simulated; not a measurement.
{"formula": "Ta4W", "space_group": "I4/m", "property": "relaxed structure and formation energy", "method": {"name": "r²SCAN", "program": "dft", "known_error": "On alloys and other crystals with few anions or none in our tests, it missed measured formation enthalpies by 0.05 eV per atom and volumes by 1.5% on average. Its competing phases and elements may have used one too. Put on one zero, their energies agreed within 0.13 meV per atom in nine of ten, but about one magnetic run in fifty ended in another state."}, "notes": ["A learned potential took the relaxation's first steps, and DFT finished it. No distortion of lower symmetry was looked for, except any that an order of spins or orbitals brings, so the crystal may be unstable against one.", "The values with spin–orbit coupling rest on a further run, with no atom moved. All the others leave it out.", "The hull is built from a list of measured and predicted phases of these elements, in the same method. Most of those were relaxed by a learned potential and then loosely by DFT, which in a few left the potential's cell as it was.", "In our tests the cohesive energies of 22 transition metals missed by 0.4 eV per atom on average, and a compound carries its elements' errors in proportion.", "The states at the Fermi level are averaged over about 0.1 eV.", "The formation energy is relative to bcc Ta and bcc W.", "Our list of phases has no other structure of this formula, so none was compared."], "structure": {"cell": {"a": 7.349, "c": 3.255}, "sites": [["Ta", "8h", 0.2077, 0.406, 0], ["W", "2a", 0, 0, 0]], "relaxed_in": "r²SCAN", "before_relaxation": {"source": "a calculated one from the Alexandria database", "space_group": "I4/m", "cell": {"a": 7.382, "c": 3.265}, "sites": [["Ta", "8h", 0.207, 0.4058, 0], ["W", "2a", 0, 0, 0]]}}, "values": {"formation_energy_eV_per_atom": -0.053, "energy_above_hull_meV_per_atom": 1, "cohesive_energy_eV_per_atom": 8.01, "band_gap_eV": 0.0, "states_at_fermi_level_per_eV_per_atom": 1.01, "unenhanced_sommerfeld_coefficient_mJ_per_K2_per_mol_of_atoms": 2.37, "density_g_per_cm3": 17.15, "volume_Å3_per_atom": 17.58, "magnetic_order": "none", "formation_energy_with_spin_orbit_eV_per_atom": -0.05, "band_gap_with_spin_orbit_eV": 0.0, "states_at_fermi_level_with_spin_orbit_per_eV_per_atom": 1.04, "dimensions_of_bonding": 3, "is_polar": false, "nearest_neighbours_Å": {"Ta–W": 2.78}, "neighbours": {"Ta": "3 W (2 at 2.78 and 1 at 3.35 Å) and 11 Ta at 2.87 to 3.35 Å", "W": "12 Ta (8 at 2.78 and 4 at 3.35 Å) and 2 W at 3.25 Å"}, "lowest_mixture_of_other_formulas": [{"formula": "Ta3W", "space_group": "Immm", "share_of_atoms": 0.8, "formation_energy_eV_per_atom": -0.064, "structure_is_from": "Alexandria"}, {"formula": "Ta", "space_group": "P-42_1m", "share_of_atoms": 0.2, "formation_energy_eV_per_atom": -0.01, "lies_below_the_elements_reference": true, "structure_is_from": "the Materials Project"}], "energy_above_that_mixture_meV_per_atom": 1}, "notes_on_the_results": {"notes": ["The relaxed crystal is itself among the listed phases, one from Alexandria.", "No lower state came from starting with parallel or opposed spins."]}, "run_times": {"relaxation_and_ground_state": ["r²SCAN single point, 16 runs: from 5 s (5 atoms, 384 k-points, light settings) to 23 s (5 atoms, 375 k-points, spin-polarised, light settings) on 4 vCPUs (AMD EPYC), summing to 3.3 min.", "r²SCAN single point, 2 runs (10 atoms, 192 k-points, spin-polarised, light settings): 12 to 13 s each on 16 vCPUs (AMD EPYC).", "r²SCAN relaxation (5 atoms, 648 k-points, 5 steps): 11 s on 16 vCPUs (AMD EPYC).", "r²SCAN single point with band energies (5 atoms, 648 k-points, bands at 317 k-points): 14 s on 4 vCPUs (AMD EPYC).", "r²SCAN single point with density of states (5 atoms, 192 k-points, 1,536-point k-mesh for the density of states): 8 s on 4 vCPUs (AMD EPYC).", "r²SCAN+SOC single point with density of states (5 atoms, 192 k-points, 1,536-point k-mesh for the density of states): 9 s on 16 vCPUs (AMD EPYC).", "Together these used 27 vCPU-minutes."]}}